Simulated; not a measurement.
{"step": "Al(C2H5)3Cl* + RhCl2* → Al(C2H5)2Cl* + Rh(C2H5)Cl2*", "face": "RhAl(110)", "about": "Part of a network of reactions for the thermal atomic layer deposition of RhAl on itself. The slab was cut from the crystal at rev-vdW-DF2's lattice (a = 2.990 Å), and is 6.4 Å thick, with its lowest 50% of atoms held and Al and Rh outermost. In rev-vdW-DF2 it had the lowest surface energy of 8 endings of 5 low-index faces that aren't polar, each in its smallest cell, at chemical potentials midway between those of the film's equilibria with its two neighbouring solids. In rev-vdW-DF2's tests of this slab with Cl, CO and an adatom, a finer k-mesh than the energies' moved an energy of adsorption by up to 0.04 eV (2.3%), a wider cell (where the site was the same) by 0.009 eV (0.5%), and more held layers by 0.06 eV (3.7%), where the percentages are of those energies' mean size.", "method": "Plane-wave PAW DFT in our DFT code. rev-vdW-DF2 made the structures and vibrations, from starts that learned potentials proposed, and r²SCAN+rVV10, optB88-vdW and RPBE are single points on those structures. optB88-vdW is close kin to rev-vdW-DF2, so their agreement shows little, and RPBE has no dispersion, so it binds large fragments too weakly. A star marks what is adsorbed. Each fragment is alone in its cell on a clean face, where a film that grows is crowded and rough. Energies are electronic, with no zero-point energy unless they say so. The slab is Al56Rh56, with its lowest 56 atoms held, in a cell of 1.77 nm² by 27.5 Å, with a dipole correction. Its k-mesh is 2×2 shifted for structures and 2×2 shifted for energies, which are extrapolated from a Gaussian smearing of 0.2 eV. Each energy had a search for lower electronic states. rev-vdW-DF2's also tested for a magnet, and the other methods have spin only where it found one. Wavenumbers are with the slab held still, so by the reduced mass the stretch of a bond to one of its atoms is too low, by up to about half where that atom is much the lighter. Reactants and products are each at their lowest found, and apart, from runs that aren't among those timed here. Atoms count as bonded within 1.22 times the sum of their covalent radii plus 0.1 Å, and hollows of different stacking aren't told apart.", "search": "The learned potential PET-MAD began 18 scans and 40 guesses with the bonds half made, and refined the lowest, which it also tried at 24 other places. Another learned potential climbed from 32 copies of the lowest tops. DFT tried 2 of the lowest paths, and a lower one may exist. Moves between sites and conformers are taken to be faster than the step. One calculator jumped between all these structures, which is the likely cause of any warning on its trajectory's energy.", "known_errors": ["Against 15 barriers of small molecules on Ru, Rh, Ir and NiAl, derived from measurements (three are those of functionals that match molecular beams, one of them RPBE), the mean absolute error was 0.41 eV (46% of the mean size) in rev-vdW-DF2, 0.50 (55%) in r²SCAN+rVV10, 0.35 (39%) in optB88-vdW and 0.16 (18%) in RPBE. On average rev-vdW-DF2 put the 7 from the gas 0.56 eV (77%) too low, the 5 splittings on the surface 0.29 eV (31%) too low and the 3 recombinations 0.28 eV (22%) too high. In rev-vdW-DF2, 29 differences between them of over 0.2 eV (0.87 on average) were 58% off, and 86% had the right sign. So rev-vdW-DF2 missed our pass mark (0.2 eV and 25%, with differences under 50% off and 85% right in sign). RPBE met it. Trends between faces are barely tested. No measured case had a halogen, a precursor or a large ligand, or was on Mo or a silicide.", "In all 26 whole reactions that were checked against tabulated enthalpies (of metal halides, carbonyls and RuO₄), all four methods put the way from the gaseous precursor to the film too far uphill, by a mean 1.6 to 1.9 eV a molecule (47% to 57% of the mean size). Their spread doesn't show this error, and how it's shared among the steps is unknown.", "A random 162 steps were searched again on PET-MAD alone, about three times as hard and from another seed. In rev-vdW-DF2 its top was over 0.1 eV lower (about 14% of a typical barrier) in 24, and that much higher in 11. Only 10 of the lower ones were converged saddles that lead to the products, and those were at most 0.5 eV lower.", "As a test of the program alone, VASP made r²SCAN+rVV10 single points on the same structures for 1099 steps of smaller fragments without spin. Its barriers differed from our DFT code's by a mean 0.004 eV (0.6% of their mean size), and by at most 0.03."], "outcome": "The top is a saddle that was converged on DFT's forces, with a negative curvature along its mode. DFT relaxations from its two sides gave the structures before and after it. Those could stop at 0.05 eV/Å, so either may be a shelf and no true minimum. It's the highest point of a path of several stages, not all of which DFT followed.", "top_above_the_reactants_eV": {"rev-vdW-DF2": 0.76, "r²SCAN+rVV10": 0.8, "optB88-vdW": 0.75, "RPBE": 0.94, "range": "0.19 eV, 23% of their mean size (0.05 eV without RPBE)"}, "reaction_energy_eV": {"rev-vdW-DF2": -0.75, "r²SCAN+rVV10": -0.8, "optB88-vdW": -0.62, "RPBE": -0.57, "range": "0.23 eV, 34% of their mean size (0.18 eV without RPBE)", "signs": "agree"}, "rates": {"about": "By transition-state theory, at kT/h over the highest in free energy of the top and the two sides, with no tunnelling, diffusion or count of equivalent paths. Where two fragments meet, a constant is per site, and is to be multiplied by both coverages. The adsorbate's atoms vibrate harmonically on a rigid slab, with imaginary modes and those under 50 cm⁻¹ raised to that, which understates the entropy of what is loosely bound.", "°C": [200, 300, 400], "forward": {"rev-vdW-DF2_zero_point_change_to_the_top_eV": -0.08, "rev-vdW-DF2_prefactor_over_the_top_at_300_°C_per_s": "9.3e+12", "log10_rate_constant_per_s": {"rev-vdW-DF2": [5.6, 6.9, 7.9], "r²SCAN+rVV10": [5.1, 6.6, 7.6], "optB88-vdW": [5.7, 7.1, 8.0], "RPBE": [3.7, 5.4, 6.6], "range": [2.0, 1.7, 1.4], "range_without_RPBE": [0.6, 0.5, 0.4]}}, "backward": {"rev-vdW-DF2_zero_point_change_to_the_top_eV": -0.09, "rev-vdW-DF2_prefactor_over_the_top_at_300_°C_per_s": "4.2e+13", "log10_rate_constant_per_s": {"rev-vdW-DF2": [-1.5, 1.2, 3.1], "r²SCAN+rVV10": [-2.5, 0.4, 2.4], "optB88-vdW": [0.0, 2.5, 4.2], "RPBE": [-1.6, 1.1, 3.1], "range": [2.5, 2.1, 1.8], "range_without_RPBE": [2.5, 2.1, 1.8]}}}, "in_rev-vdW-DF2": {"apart": {"Al(C2H5)3Cl*": "C to 1 Rh; Cl to 1 Rh", "RhCl2*": "Rh to 2 Al and 2 Rh; Cl to 1 Rh (×2)", "Al(C2H5)2Cl*": "Al to 2 Al and 2 Rh; C to 1 Rh; Cl to 1 Al", "Rh(C2H5)Cl2*": "Rh to 2 Al and 2 Rh; Cl to 1 Rh (×2)"}, "along_the_path": {"before": {"eV_against_the_top_on_the_structures_mesh": -0.58, "parting_Al1–C9_Å": 1.99, "forming_C9–Rh24_Å": 3.44, "bonded": "Cl to 1 Al and 1 Rh; Rh to 2 Al and 2 Rh; Cl to 1 Rh (×2)"}, "top": {"eV_against_the_top_on_the_structures_mesh": 0.0, "parting_Al1–C9_Å": 2.22, "forming_C9–Rh24_Å": 2.39, "bonded": "Cl to 1 Rh (×3); Rh to 2 Al and 2 Rh"}, "after": {"eV_against_the_top_on_the_structures_mesh": -0.13, "parting_Al1–C9_Å": 2.83, "forming_C9–Rh24_Å": 2.12, "bonded": "Cl to 1 Rh (×3); Rh to 2 Al and 2 Rh"}}, "at_the_top": {"bonds_to_the_slab_Å": {"Cl23–Rh(s)": [2.63], "Rh24–Al(s)": [2.35, 2.56], "Rh24–Rh(s)": [2.83, 2.9], "Cl25–Rh(s)": [2.46], "Cl26–Rh(s)": [2.46]}, "own_bonds_Å": {"Al1–C2": 1.98, "C2–C5": 1.54, "Al1–C9": 2.22, "C9–C12": 1.51, "Al1–C16": 1.97, "C16–C19": 1.53, "Al1–Cl23": 2.34, "C9–Rh24": 2.39, "Rh24–Cl25": 2.35, "Rh24–Cl26": 2.37}, "bader_charge_e": -1.58, "bader_charges_e": {"Al1": 2.24, "C2": -0.64, "C5": 0.04, "C9": -0.51, "C12": 0.03, "C16": -0.66, "C19": 0.02, "Cl23": -0.73, "Rh24": -0.37, "Cl25": -0.45, "Cl26": -0.45}, "work_function_eV": {"clean": 5.02, "with_it": 4.84}, "d_band_centre_of_the_bonded_atoms_when_clean_eV": -1.62, "largest_move_of_a_slab_atom_Å": 0.15, "wavenumbers_cm-1": "329i 25 34 45 51 54 62 66 77 86 94 99 114 121 128 130 154 162 164 178 182 194 214 218 229 242 244 247 279 288 330 515 553 611 617 646 763 783 885 907 931 936 977 983 996 1017 1126 1161 1164 1197 1215 1330 1354 1357 1364 1365 1395 1395 1424 1435 1438 1449 1457 2776 2804 2852 2892 2913 2924 2926 2932 2946 2959 2977 2980 2994 3019 3062", "structure_Å": "Al1 0.00 0.00 3.81; C2 0.90 -0.03 5.57; H3 1.85 -0.59 5.51; H4 0.26 -0.60 6.27; C5 1.15 1.38 6.13; H6 1.80 1.97 5.46; H7 0.22 1.95 6.24; H8 1.64 1.35 7.12; C9 -0.31 -2.11 3.17; H10 -0.51 -1.47 2.28; H11 -1.08 -2.17 3.95; C12 1.03 -2.78 3.33; H13 1.80 -2.15 3.81; H14 0.94 -3.70 3.93; H15 1.44 -3.08 2.35; C16 -1.61 1.04 3.34; H17 -2.48 0.68 3.91; H18 -1.84 0.75 2.28; C19 -1.48 2.56 3.45; H20 -0.58 2.95 2.93; H21 -2.35 3.09 3.01; H22 -1.40 2.88 4.50; Cl23 1.68 0.77 2.38; Rh24 -1.73 -3.46 1.80; Cl25 -0.58 -5.43 2.36; Cl26 -3.43 -1.90 2.37; Rh(s) 1.65 1.64 -0.10; Al(s) -0.67 -2.63 -0.12; Al(s) -3.24 -4.47 -0.01; Rh(s) -3.21 -1.81 -0.08; Rh(s) -0.72 -5.30 -0.09"}}, "notes": ["Whatever has over nine atoms other than H is in a wider cell than the rest. Each energy is taken against its own cell's clean slab."], "run_times": ["a search for a fragment's poses with the learned potential PET-MAD (135 atoms): 1,123 s on 16 vCPUs (AMD EPYC).", "a search for a step's saddles with the learned potential PET-MAD (138 atoms): 2,843 s on 16 vCPUs (AMD EPYC).", "rev-vdW-DF2 search for a saddle and its ends in our DFT code, with the learned potential PET-MAD choosing the steps (138 atoms): 8,173 s on 16 vCPUs (AMD EPYC).", "rev-vdW-DF2 relaxation of a slab in our DFT code (112 atoms): 67 s on 16 vCPUs (AMD EPYC).", "rev-vdW-DF2 single point on a slab in our DFT code, with a search for lower electronic states, 3 runs (112 to 138 atoms): 45 to 396 s each on 16 vCPUs (AMD EPYC).", "r²SCAN+rVV10 single point on a slab in our DFT code, with a search for lower electronic states, 2 runs (112 to 138 atoms): 139 to 645 s each on 16 vCPUs (AMD EPYC, Intel Xeon).", "optB88-vdW single point on a slab in our DFT code, with a search for lower electronic states, 2 runs (112 to 138 atoms): 38 to 109 s each on 16 vCPUs (AMD EPYC).", "RPBE single point on a slab in our DFT code, with a search for lower electronic states, 2 runs (112 to 138 atoms): 48 to 65 s each on 16 vCPUs (AMD EPYC).", "searches for saddles and their ends with a learned potential, and not DFT (138 atoms): 39 s on one shared H100.", "rev-vdW-DF2 force constants of an adsorbate by finite differences in our DFT code, 5 runs (138 atoms): 921 to 3,680 s each on 16 vCPUs (AMD EPYC, Intel Xeon)."]}